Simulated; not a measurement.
{"formula": "Zr4AsP3", "space_group": "R-3m", "property": "orbital make-up of the electronic states", "method": {"name": "r²SCAN, with Löwdin's projections of the states", "program": "our DFT code", "known_error": "In our tests on 61 crystals, our DFT code and VASP agreed within 0.05 eV on a centre and 1 point on a share nine times in ten, but another choice of orbitals often changes a share by 10 to 60% of itself, and typically moves a centre by 0.1 eV, or by 0.3 for an early metal's d and 0.7 for a metal's p."}, "notes": ["Our DFT code projects the states on free atoms' orbitals, made orthogonal by Löwdin's method, and our own script averages over energy, so counts and shares are approximate.", "A shell's centre is the mean energy of the middle 80% of its filled states, over all its element's atoms, and its marks are the means around their 10% and 90% points. Its count includes its share of the bonds, so a formally empty shell has one too.", "Energies are from the Fermi level, and states are counted down to −17 eV. A shell may have gaps between its marks, so its centre is a mean and needn't be a level. Weight in a distant band can pull a mark far out, and the centre too.", "Densities of states are of both spins, and are converged to about 5%, except beside narrow peaks and in dips. Those at the Fermi level are averaged over about 0.1 eV, so beside a steep edge they take in its tail.", "The rest of the states lies in shells that aren't named, such as most elements' outer s, or in no orbital, as between the atoms. Most metals' empty p shells aren't projected on, so their neighbours' counts and shares take in part of that weight."], "structure": {"cell": {"a": 3.763, "c": 37.122}, "sites": [["Zr", "6c", 0, 0, 0.1243], ["Zr", "6c", 0, 0, 0.3793], ["As", "3a", 0, 0, 0], ["P", "3b", 0, 0, 0.5], ["P", "6c", 0, 0, 0.2486]], "relaxed_in": "r²SCAN", "starting_structure": "a calculated one from the Alexandria database"}, "values": {"filled_shells": {"Zr 4d": {"electrons_per_atom": 3.1, "centre_eV": -3.45, "lower_mark_eV": null, "upper_mark_eV": -0.5}, "As 4s": {"electrons_per_atom": 1.5, "centre_eV": -11.74, "lower_mark_eV": -12.4, "upper_mark_eV": -10.4}, "As 4p": {"electrons_per_atom": 3.8, "centre_eV": -3.72, "lower_mark_eV": -5.4, "upper_mark_eV": -1.9}, "P 3p": {"electrons_per_atom": 3.8, "centre_eV": -4.18, "lower_mark_eV": -5.7, "upper_mark_eV": -2.4}}, "states_at_the_fermi_level_per_eV_per_atom": 0.43, "mean_states_per_eV_per_atom_in_ranges_from_the_fermi_level": {"−1.5 to 0 eV": 0.31, "−0.3 to 0 eV": 0.43, "0 to 0.3 eV": 0.4, "0 to 1.5 eV": 0.64}, "shares_at_the_fermi_level_percent": {"Zr 4d": 82, "P 3p": 8, "As 4p": 4, "the rest": 6}, "states_at_the_fermi_level_per_eV_per_atom_of_its_element": {"Zr 4d": 0.71, "As 4s": 0.009, "As 4p": 0.13, "P 3p": 0.095}}, "ground_state": {"method": "r²SCAN", "program": "our DFT code", "energy_above_hull_meV_per_atom": 65, "magnetic_order": "none"}, "notes_on_the_results": {"notes": ["Part of Zr 4d lies far down, among the s bands, which pull its lower mark down to −8.5 eV, so that isn't given as a value.", "Within 1.5 eV of the Fermi level the density of states, per eV and atom and averaged over about 0.1 eV, is highest (0.95) at the upper end of that range. Within 1.5 eV of the Fermi level it is lowest (0.16) at −1.40 eV."]}, "run_times": {"this_property": ["Our DFT code, r²SCAN single point with density of states (8 atoms, 11×11×11 k-mesh, 20×20×20 k-mesh for the density of states): 23 s on 16 vCPUs (AMD EPYC)."]}}